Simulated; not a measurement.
{"formula": "TcAl4", "space_group": "Cm", "property": "Bader charges", "method": {"name": "r²SCAN, with Bader's analysis of an all-electron density by linearised augmented plane waves (LAPW), on the structure that was relaxed by PAW", "program": "The DFT code, after a first analysis in the DFT code", "known_error": "LAPW is used since a transition metal here has several Al neighbours, and the boundary between them is sensitive to the density near Al. We give no figure for LAPW's own error, and these values are for one functional, one volume and one k-mesh, and for its default basis. The DFT code warns that the density near some atoms is so flat that even a small error or strain could create a maximum there, and change an atom's charge by over 1 e."}, "notes": ["Sites are numbered by element in the order of the structure's list, and are given only where an element's atoms differ by 0.05 e or more.", "A Bader charge is not an oxidation state: in a salt it's usually smaller, and in an alloy it also counts how the atoms share the space.", "Our own script averages the atoms' charges, and gives any maximum of the density on a bond between two like atoms of a non-metal or metalloid to those atoms.", "Electrons between the atoms, as in an electride, count as an atom's unless the density has a maximum there."], "values": {"mean_charges_e": {"Tc": -4.77, "Al": 1.19}, "charges_of_unlike_sites_e": {"Tc1": -5.05, "Tc2": -4.64, "Al1": 1.51, "Al2": 1.46, "Al3": 1.36, "Al4": 0.77, "Al5": 1.35, "Al6": 1.45, "Al7": 0.74}, "mean_basin_volumes_Å3": {"Tc": 36.0, "Al": 9.9}}, "structure": {"cell": {"a": 5.161, "b": 17.501, "c": 5.11, "beta": 100.54}, "sites": [["Tc", "2a", 0, 0, 0], ["Tc", "4b", 0.1553, 0.3622, 0.6652], ["Al", "2a", 0.4941, 0, 0.8479], ["Al", "2a", 0.8387, 0, 0.485], ["Al", "4b", 0.165, 0.1191, 0.7751], ["Al", "4b", 0.2938, 0.2323, 0.4086], ["Al", "4b", 0.3173, 0.3739, 0.1878], ["Al", "4b", 0.3358, 0.0762, 0.3085], ["Al", "4b", 0.4662, 0.248, 0.9268]], "relaxed_in": "r²SCAN", "starting_structure": "a calculated one from the Materials Project"}, "ground_state": {"method": "r²SCAN", "program": "dft", "energy_above_hull_meV_per_atom": 0, "magnetic_order": "none"}, "notes_on_the_results": {"notes": ["No other run in this record confirms LAPW's figures."]}, "run_times": {"this_property": ["r²SCAN single point with Bader charges (15 atoms, 448 k-points): 34 s on 16 vCPUs (AMD EPYC).", "r²SCAN all-electron LAPW single point with Bader charges (15 atoms, 448 k-points): 11 min on 16 vCPUs (Intel Xeon).", "Together these used 3.0 vCPU-hours."]}}